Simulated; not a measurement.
{"formula": "EuGd2BeO5", "space_group": "P2_1/c", "property": "effective masses", "method": {"name": "r²SCAN without spin–orbit coupling or phonons, as the bare bands' conductivity masses, averaged over each edge's carriers at 300 K", "program": "The DFT code and BoltzTraP2 26.3.1"}, "notes": ["A carrier's mass is the harmonic mean over directions.", "The distance to the next band is the least at one k-point, among the states within 0.1 eV of the edge.", "A density-of-states mass is that of one band with both spins which would hold as many carriers.", "Spin–orbit coupling on its heavy atoms can change the masses markedly.", "The moments are held in their order, which a real crystal may have lost at 300 K. Another order, even of nearly the same energy, can halve or double a heavy mass.", "Values are capped at 50 mₑ. A heavier mass is only rough, and the interpolation's noise can make it far too light.", "r²SCAN puts europium's filled 4f states too high, so the holes here may be theirs where a real crystal's aren't.", "Coordinates of k are in the reciprocal axes of the conventional cell.", "The remaining notes are on the crystal's structure and ground state.", "r²SCAN can make the volume of a compound of divalent Eu 5% too small.", "r²SCAN puts europium's filled 4f states too high, so the real gap may be much wider than r²SCAN's.", "r²SCAN can choose the wrong magnetic order, or give one to a crystal that really has none."], "caution": "Some of these results are doubtful; see the notes after them.", "structure": {"cell": {"a": 7.126, "b": 6.475, "c": 9.395, "beta": 90.44}, "sites": [["Eu", "4e", 0.0203, 0.0821, 0.3277], ["Gd", "4e", 0.2507, 0.5953, 0.4775], ["Gd", "4e", 0.4774, 0.083, 0.3236], ["Be", "4e", 0.2549, 0.1926, 0.5996], ["O", "4e", 0.0592, 0.1938, 0.0657], ["O", "4e", 0.269, 0.1325, 0.7747], ["O", "4e", 0.2745, 0.6658, 0.7208], ["O", "4e", 0.2707, 0.522, 0.0092], ["O", "4e", 0.4431, 0.181, 0.0687]], "relaxed_in": "r²SCAN", "starting_structure": "a measured one from the Crystallography Open Database"}, "values": {"electron_mass_mₑ": 5.5, "electron_masses_by_direction_mₑ": {"along b": 4.1, "along a": 4.6, "along c": 12}, "electron_density_of_states_mass_mₑ": 2.4, "effective_density_of_conduction_states_at_300_K_per_cm3": 9.4e+19, "conduction_bottom_at": "Γ", "distance_to_the_next_conduction_band_of_its_spin_eV": 0.0, "distance_to_the_conduction_bottom_of_the_other_spin_eV": 0.14, "hole_mass_mₑ": "over 50", "hole_masses_by_direction_mₑ": {"along c": "over 50", "along b": "over 50", "normal to the bc plane": "over 50"}, "hole_density_of_states_mass_mₑ": 25, "effective_density_of_valence_states_at_300_K_per_cm3": 3.1e+21, "valence_top_at": "zone-boundary point k = (0.5, 0, 0)", "distance_to_the_next_valence_band_of_its_spin_eV": 0.0, "distance_to_the_valence_top_of_the_other_spin_eV": "over 3"}, "ground_state": {"method": "r²SCAN", "program": "dft", "energy_above_hull_meV_per_atom": 0, "magnetic_order": "ferrimagnetic", "kind_of_order_is_decided_in_this_method": false}, "notes_on_the_results": {"notes": ["Holes, whose edge lies at the zone-boundary point k = (0.5, 0, 0): 100 mₑ along c, 190 along b and 440 normal to the bc plane, with a harmonic mean of 170. Their density-of-states mass, that of one band with both spins which would hold as many carriers as all their valleys do, is 24.9 mₑ. At the edge's own wavevector, the next band of its spin lies 0.05 eV lower. Among the states within 0.1 eV of the edge, that vertical distance falls to zero. The other spin's edge lies about 3.55 eV lower.", "HSE06 puts the conduction bottom in the other spin, so the electrons' masses may differ from these.", "The gap of these bands, 0.88 eV, is well under HSE06's, 2.68, so their edges may be other states than the real ones, or have other shapes.", "A check of the slopes at some points suggests that the interpolation makes the holes about 9% too heavy.", "The remaining notes are on the crystal's structure and ground state.", "The magnetic order is undecided, since the lowest states are too close to rank with confidence."], "on_the_method": {"known_error": "We have no test on magnets or on bands as narrow as its electrons' and holes', whose masses depend strongly on the functional, and whose real carriers often hop as small polarons."}}, "run_times": {"this_property": ["r²SCAN single point with band energies, 8 runs (36 atoms, 96 k-points, spin-polarised): from 52 s (bands at 1 k-point) to 3.0 min (bands at 162 k-points) on 16 vCPUs, summing to 17 min.", "BoltzTraP2, band interpolation and Boltzmann transport (36 atoms, 58 bands, 206 irreducible k-points): 15 s on 4 vCPUs (AMD EPYC).", "Together these used 4.6 vCPU-hours."]}}